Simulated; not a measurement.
{"formula": "SrPt2GaSi", "space_group": "P4/nmm", "property": "plasma frequency and Fermi velocity", "method": {"name": "r²SCAN", "program": "The DFT code and BoltzTraP2 26.3.1", "known_error": "In our tests on 28 metals, its plasma frequencies missed the measured ones by 13% in the median and were mostly too high, most of all in the magnets Fe and FeSn, at 1.7 and 2.6 times the measured."}, "notes": ["BoltzTraP2 interpolated the bands from 276 irreducible k-points. The sums over the Fermi surface are at 300 K, without spin–orbit coupling. The plasma frequency is Drude's, unscreened. All electrons are taken to have one mean free path λ, which isn't calculated. Correlations that make electrons heavier are left out."], "structure": {"origin_choice": 2, "cell": {"a": 4.34, "c": 10.08}, "sites": [["Sr", "2c", 0.25, 0.25, 0.2491], ["Pt", "2a", 0.75, 0.25, 0], ["Pt", "2c", 0.25, 0.25, 0.6407], ["Ga", "2b", 0.75, 0.25, 0.5], ["Si", "2c", 0.25, 0.25, 0.8807]], "relaxed_in": "r²SCAN", "starting_structure": "a calculated one from the Open Quantum Materials Database"}, "values": {"plasma_frequency_eV": 4.71, "rms_fermi_velocity_1e5_m_per_s": 5.41, "resistivity_times_mean_free_path_1e-16_ohm_m2": 12.7, "lowest_plasma_frequency_eV": 3.38, "highest_plasma_frequency_eV": 5.25, "resistivity_times_mean_free_path_along_best_axis_1e-16_ohm_m2": 10.2, "resistivity_times_mean_free_path_along_worst_axis_1e-16_ohm_m2": 24.7}, "ground_state": {"method": "r²SCAN", "program": "dft", "energy_above_hull_meV_per_atom": 0, "magnetic_order": "none"}, "notes_on_the_results": {"notes": ["The plasma frequency is 5.25 eV in the ab plane and 3.38 along c, with a root mean square of 4.71. On their own k-mesh, these sums have 0.55 states per eV and atom at the Fermi level.", "The resistivity times λ is 10.2 × 10⁻¹⁶ Ω m² in the ab plane and 24.7 along c, with a harmonic mean of 12.7."]}, "run_times": {"this_property": ["r²SCAN single point with band energies (10 atoms, 256 k-points, bands at 50 k-points): 25 s on 4 vCPUs (Intel Xeon).", "r²SCAN single point with band energies, 4 runs (10 atoms, 256 k-points): from 12 s (bands at 126 k-points) to 18 s (bands at 320 k-points) on 16 vCPUs (AMD EPYC), summing to 61 s.", "BoltzTraP2, band interpolation and Boltzmann transport, 3 runs (10 atoms, 8 bands): from 5 s (50 irreducible k-points) to 7 s (276 irreducible k-points) on 4 vCPUs (Intel Xeon), summing to 17 s.", "Together these used 19 vCPU-minutes."]}}